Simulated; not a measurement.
{"material": "amorphous Zr₇₇Ni₉P₈Ta₆", "nominal_atomic_percent": {"Ni": 9.0, "P": 8.0, "Ta": 6.0, "Zr": 77.0}, "how_its_cells_were_made": "The learned potential PET-MAD-S 1.6 cooled 6 melts of about 100 atoms (starting temperature 2300 to 2500 K) at 25 to 28 K/ps, with its pressure corrected to DFT's, to 45% of their starting temperature, and then to 300 K in a few ps. VASP, in r²SCAN at one k-point, without spin, then relaxed each glass's atoms and volume at 0 K. So fast a quench leaves more disorder than a real glass has, and the composition may really crystallise or unmix.", "cell": "Number 2 of 6. One cell's values scatter about the glass's.", "atoms_in_the_cell": {"Ni": 9, "P": 8, "Ta": 6, "Zr": 77}, "structure": {"method": "A learned potential's quench, relaxed in r²SCAN by VASP.", "cubic_cell_side_angstrom": 12.779, "positions_angstrom": {"Ni": [[1.36, 4.93, 3.01], [0.1, 1.5, 9.72], [6.37, 2.5, 2.89], [11.49, 9.39, 2.22], [9.86, 4.01, 8.79], [8.83, 0.27, 11.13], [6.22, 8.1, 7.23], [2.56, 7.2, 6.11], [4.21, 4.49, 11.16]], "P": [[11.62, 2.02, 11.45], [9.92, 3.57, 5.07], [12.69, 6.2, 12.27], [8.77, 12.73, 7.11], [8.05, 12.63, 1.81], [11.49, 7.94, 7.1], [1.49, 4.09, 8.56], [2.69, 10.91, 7.87]], "Ta": [[9.32, 8.21, 1.93], [6.57, 4.58, 11.89], [12.26, 11.47, 1.35], [12.19, 1.11, 2.68], [2.57, 11.53, 5.39], [5.15, 11.46, 4.39]], "Zr": [[0.17, 12.43, 7.62], [0.96, 9.34, 6.6], [2.27, 4.25, 5.75], [11.83, 3.62, 0.89], [4.5, 11.38, 9.85], [9.23, 2.29, 2.81], [3.97, 0.08, 12.46], [2.0, 7.97, 0.56], [2.02, 12.64, 10.01], [7.06, 7.86, 0.07], [4.29, 1.58, 4.53], [9.82, 5.65, 3.3], [2.17, 6.39, 10.65], [9.13, 11.12, 9.29], [7.12, 5.65, 7.38], [12.18, 3.11, 7.24], [4.38, 9.08, 11.63], [10.77, 8.47, 4.53], [7.28, 4.23, 4.61], [10.36, 10.76, 6.45], [2.18, 2.96, 10.91], [2.26, 12.41, 2.58], [8.67, 5.85, 10.06], [4.6, 2.89, 0.65], [1.23, 1.4, 5.17], [4.82, 6.03, 5.69], [0.94, 6.51, 7.93], [12.1, 4.28, 10.28], [1.58, 9.46, 9.88], [2.77, 6.9, 3.42], [5.74, 7.47, 2.9], [7.29, 10.22, 2.86], [2.04, 2.53, 2.41], [1.87, 10.86, 12.56], [4.72, 1.91, 10.19], [10.27, 0.72, 0.49], [8.95, 8.25, 7.93], [10.01, 6.14, 12.77], [9.45, 10.69, 0.23], [6.68, 11.31, 12.11], [7.39, 0.41, 4.77], [12.26, 3.7, 4.04], [7.22, 10.46, 6.48], [4.55, 6.24, 0.49], [10.16, 5.65, 6.69], [9.29, 3.33, 11.85], [12.33, 6.76, 2.16], [9.35, 8.61, 11.0], [7.83, 7.59, 4.94], [7.09, 1.57, 12.6], [7.4, 4.88, 1.67], [7.08, 3.33, 9.54], [10.29, 1.34, 9.12], [4.84, 12.39, 7.03], [11.7, 9.82, 9.01], [5.74, 6.71, 10.15], [2.61, 1.81, 7.8], [4.18, 9.99, 1.9], [6.7, 9.47, 9.57], [5.43, 0.21, 2.1], [11.85, 11.91, 11.11], [12.58, 11.45, 4.6], [9.96, 11.58, 3.25], [10.74, 1.01, 5.5], [12.05, 8.89, 12.4], [4.38, 9.05, 5.3], [8.5, 2.6, 7.01], [2.0, 4.81, 0.51], [11.45, 7.0, 9.84], [7.05, 0.31, 9.18], [4.0, 4.82, 8.56], [4.36, 4.41, 3.13], [0.84, 1.0, 0.06], [3.83, 8.25, 8.28], [5.43, 2.97, 6.86], [0.08, 6.47, 5.16], [1.21, 9.37, 3.27]]}}, "density": {"method": "The volume that VASP's r²SCAN gave after the learned potential's quench.", "known_error": "Against 31 measured amorphous metals it was 3% high on average, and its root-mean-square error in a change was 9%.", "g_per_cm3": 7.07}, "resistivity": {"method": "Calculated by the Kubo–Greenwood formula, in r²SCAN without spin, by our plane-wave PAW DFT code, at 500 eV on a shifted 3×3×3 mesh. The formula's delta function is broadened to a half-width of 0.1 eV at 1/e of its height. The conductivity is averaged over the axes. The structure is VASP's relaxed one, with no thermal motion, so the temperature enters only by the Fermi function. Spin–orbit coupling, localisation beyond the cell, and a real sample's impurities, voids and surfaces are left out.", "known_error": "It narrowly missed our bar on 93 measured amorphous metals with under 40% of Mn, Fe and Co. It was about 10% low on average, and the root-mean-square error of the logarithm was 26% (32% among films), against 53% for one constant. By a split made afterwards, the 71 that are based on transition metals give 21% against 28%, with 83% of clearly different pairs in the right order, where our bar is 85%. All ten that measure over 300 µΩ cm came out at 0.4 to 0.7 of that. Only one of the 93 held nitrogen, and none was a boride or phosphide of an early transition metal.", "at_300_k_microohm_cm": 149.0, "at_other_broadenings_microohm_cm": {"0.05 eV": 152.0, "0.2 eV": 151.0, "0.4 eV": 146.0}, "notes_on_the_results": {"cautions": ["Among the checked alloys that were calculated at 100 to 200 µΩ cm, one constant did as well as this method (22%), so a small difference from another such alloy may not be real."]}}, "density_of_states": {"method": "Our sums over the same levels, in r²SCAN without spin, by our plane-wave PAW DFT code, each broadened by exp(−x²/s²) with s = 0.15 eV, and counting both spins.", "known_error": "It wasn't checked against measurements. A measured Sommerfeld coefficient is larger than the bare one, by the electrons' coupling to vibrations and spins.", "at_the_fermi_level_per_ev_and_atom": 1.0}, "run_times": ["r²SCAN ground state and Kubo–Greenwood sums in our DFT code (100 atoms): 408 s on 16 vCPUs (AMD EPYC)."]}